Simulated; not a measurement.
{"formula": "NbAuAl", "space_group": "P-6m2", "property": "orbital make-up of the electronic states", "method": {"name": "r²SCAN, with Löwdin's projections of the states", "program": "our DFT code", "known_error": "In our tests on 61 crystals, our DFT code and VASP agreed within 0.05 eV on a centre and 1 point on a share nine times in ten, but another choice of orbitals often changes a share by 10 to 60% of itself, and typically moves a centre by 0.1 eV, or by 0.3 for an early metal's d and 0.7 for a metal's p."}, "notes": ["Our DFT code projects the states on free atoms' orbitals, made orthogonal by Löwdin's method, and our own script averages over energy, so counts and shares are approximate.", "A shell's centre is the mean energy of the middle 80% of its filled states, over all its element's atoms, and its marks are the means around their 10% and 90% points. Its count includes its share of the bonds, so a formally empty shell has one too.", "Energies are from the Fermi level, and states are counted down to −12 eV, or −17 for Nb 4d and Al 3p. A shell may have gaps between its marks, so its centre is a mean and needn't be a level. Weight in a distant band can pull a mark far out, and the centre too.", "Densities of states are of both spins, and are converged to about 5%, except beside narrow peaks and in dips. Those at the Fermi level are averaged over about 0.1 eV, so beside a steep edge they take in its tail.", "The rest of the states lies in shells that aren't named, such as most elements' outer s, or in no orbital, as between the atoms. Most metals' empty p shells aren't projected on, so their neighbours' counts and shares take in part of that weight.", "These states are calculated without spin–orbit coupling, which would split Au 5d."], "values": {"filled_shells": {"Nb 4d": {"electrons_per_atom": 4.4, "centre_eV": -2.32, "lower_mark_eV": -6.4, "upper_mark_eV": -0.4}, "Au 5d": {"electrons_per_atom": 9.5, "centre_eV": -5.77, "lower_mark_eV": -6.8, "upper_mark_eV": -3.7}, "Al 3p": {"electrons_per_atom": 2.4, "centre_eV": -3.53, "lower_mark_eV": -7.3, "upper_mark_eV": -1.0}}, "states_at_the_fermi_level_per_eV_per_atom": 0.64, "mean_states_per_eV_per_atom_in_ranges_from_the_fermi_level": {"−1.5 to 0 eV": 0.62, "−0.3 to 0 eV": 0.55, "0 to 0.3 eV": 0.57, "0 to 1.5 eV": 0.78}, "shares_at_the_fermi_level_percent": {"Nb 4d": 77, "Al 3p": 8, "Au 5d": 8, "the rest": 6}, "states_at_the_fermi_level_per_eV_per_atom_of_its_element": {"Nb 4d": 1.49, "Au 5d": 0.16, "Al 3p": 0.16}}, "structure": {"cell": {"a": 4.385, "c": 3.038}, "sites": [["Nb", "1a", 0, 0, 0], ["Au", "1d", "1/3", "2/3", 0.5], ["Al", "1f", "2/3", "1/3", 0.5]], "relaxed_in": "r²SCAN", "starting_structure": "a calculated one from the Alexandria database"}, "ground_state": {"method": "r²SCAN", "program": "our DFT code", "energy_above_hull_meV_per_atom": 113, "magnetic_order": "none"}, "notes_on_the_results": {"notes": ["Within 1.5 eV of the Fermi level the density of states, per eV and atom and averaged over about 0.1 eV, is highest (1.35) at +0.60 eV. It stays above half of that from +0.38 to +0.88 eV. Within 1.5 eV of the Fermi level it is lowest (0.29) at −0.45 eV."]}, "run_times": {"this_property": ["Our DFT code, r²SCAN single point with density of states (3 atoms, 972 k-points, 6,358-point k-mesh for the density of states): 23 s on 4 vCPUs (Intel Xeon)."]}}